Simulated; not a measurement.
{"formula": "CsScGeS4", "space_group": "P2_1/m", "property": "Bader charges", "method": {"name": "r²SCAN+rVV10, with Bader's analysis of the density", "program": "our DFT code", "known_error": "In our tests on over 100 crystals, our DFT code's and VASP's mean charges of an element differed by 0.01 e in the median, and by about 0.3 e at most, in perchlorates, where our DFT code's match a calculation with all the electrons."}, "notes": ["A Bader charge is not an oxidation state: in a salt it's usually smaller, and in an alloy it also counts how the atoms share the space.", "Our own script averages the atoms' charges, and gives any maximum of the density on a bond between two like atoms of a non-metal or metalloid to those atoms.", "The remaining notes are on the crystal's structure and ground state.", "The gap in r²SCAN+rVV10 is typically 20 to 30% too narrow, by our tests."], "structure": {"cell": {"a": 6.197, "b": 6.672, "c": 9.29, "beta": 109.74}, "sites": [["Cs", "2e", 0.2533, 0.25, 0.4466], ["Sc", "2e", 0.2832, 0.25, 0.9548], ["Ge", "2e", 0.7272, 0.25, 0.8464], ["S", "2e", 0.9282, 0.25, 0.694], ["S", "2e", 0.9727, 0.25, 0.0776], ["S", "4f", 0.4815, -0.0037, 0.8149]], "relaxed_in": "r²SCAN+rVV10", "starting_structure": "a calculated one from the Alexandria database"}, "values": {"mean_charges_e": {"Cs": 0.84, "Sc": 1.89, "Ge": 1.41, "S": -1.04}, "mean_basin_volumes_Å3": {"Cs": 37.7, "Sc": 10.8, "Ge": 11.8, "S": 30.1}}, "ground_state": {"method": "r²SCAN+rVV10", "program": "our DFT code", "energy_above_hull_meV_per_atom": 36, "magnetic_order": "none"}, "run_times": {"this_property": ["Our DFT code, r²SCAN+rVV10 single point with Bader charges (14 atoms, 120 k-points): 13 s on 16 vCPUs (Intel Xeon)."]}}